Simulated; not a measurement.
{"formula": "MnFeRu2", "space_group": "Imm2", "property": "Bader charges", "method": {"name": "r²SCAN, with Bader's analysis of the density", "program": "our DFT code", "known_error": "In our tests on over 100 crystals, our DFT code's and VASP's mean charges of an element differed by 0.01 e in the median, and by about 0.3 e at most, in perchlorates, where our DFT code's match a calculation with all the electrons."}, "notes": ["A Bader charge is not an oxidation state: in a salt it's usually smaller, and in an alloy it also counts how the atoms share the space.", "Our own script averages the atoms' charges, and gives any maximum of the density on a bond between two like atoms of a non-metal or metalloid to those atoms.", "Electrons between the atoms, as in an electride, count as an atom's unless the density has a maximum there.", "The remaining notes are on the crystal's structure and ground state.", "r²SCAN puts the magnetic metals Cr, Fe and Co too low in energy beside many of their compounds, so one that has been made can seem unstable, most of all where that element is among its competing phases.", "r²SCAN can give a metal moments that are too large, or that the real one lacks, and can choose the wrong order."], "caution": "The crystal's structure or ground state is in some doubt; see the notes after the results.", "structure": {"cell": {"a": 3.54, "b": 3.803, "c": 7.821}, "sites": [["Mn", "2a", 0, 0, 0], ["Fe", "2b", 0, 0.5, 0.2445], ["Ru", "2a", 0, 0, 0.5083], ["Ru", "2b", 0, 0.5, 0.7457]], "relaxed_in": "r²SCAN", "starting_structure": "a calculated one from the Alexandria database"}, "values": {"mean_charges_e": {"Mn": 0.62, "Fe": 0.33, "Ru": -0.48}, "mean_basin_volumes_Å3": {"Mn": 10.3, "Fe": 10.9, "Ru": 15.7}}, "ground_state": {"method": "r²SCAN", "program": "our DFT code", "energy_above_hull_meV_per_atom": 89, "magnetic_order": "antiferromagnetic"}, "notes_on_the_results": {"notes": ["The remaining notes are on the crystal's structure and ground state.", "The crystal's relaxation began in space group I-4m2 with 4 atoms in the primitive cell, and didn't keep that symmetry.", "Another structure of this formula, one built by analogy in space group Fm-3m, lies 49 meV per atom below the crystal."]}, "run_times": {"this_property": ["Our DFT code, r²SCAN single point with Bader charges (8 atoms, 880 k-points, spin-polarised): 2.1 min on 16 vCPUs (Intel Xeon)."]}}